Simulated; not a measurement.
{"series": "Guests in ordered TiTaN₂, on the N site", "what_changes": "the guest", "about": "These values are gathered from the members' own records, and the series may have further members that aren't given here. A pair of members is compared in the methods that have both. The methods disagree on it if two put it in opposite orders, each by more than any stated margin, and it's otherwise too close to tell if one is within that margin. Signs are counted likewise. A percentage is null where the mean size is within the margin. Agreement between methods doesn't show that they're right.", "quantities": [{"quantity": "the solution energy from the guest's element, with the replaced atom going to its own pure element, in eV", "methods_and_checks": ["Calculated in the DFT code at 0 K, at r²SCAN's structures, which began from a learned potential's search. The other methods are single points. These solution energies haven't been checked against measurements."], "members": [{"member": "Be", "r²SCAN": 3.71, "PBEsol": 4.34, "RPBE": 3.18, "optB86b-vdW": 4.13}, {"member": "Al", "r²SCAN": 8.17, "PBEsol": 8.52, "RPBE": 7.31, "optB86b-vdW": 8.27}, {"member": "Si", "r²SCAN": 6.04, "PBEsol": 6.34, "RPBE": 5.23, "optB86b-vdW": 6.22}, {"member": "Mn", "r²SCAN": 6.38, "PBEsol": 6.4, "RPBE": 5.4, "optB86b-vdW": 6.21}, {"member": "Fe", "r²SCAN": 5.63, "PBEsol": 5.46, "RPBE": 4.63, "optB86b-vdW": 5.3}, {"member": "Co", "r²SCAN": 4.73, "PBEsol": 4.78, "RPBE": 3.95, "optB86b-vdW": 4.66}, {"member": "Ni", "r²SCAN": 4.48, "PBEsol": 4.59, "RPBE": 3.79, "optB86b-vdW": 4.5}, {"member": "Cu", "r²SCAN": 5.63, "PBEsol": 5.73, "RPBE": 4.91, "optB86b-vdW": 5.64}, {"member": "Zn", "r²SCAN": 6.66, "PBEsol": 6.78, "RPBE": 5.97, "optB86b-vdW": 6.69}, {"member": "Ga", "r²SCAN": 6.8, "PBEsol": 7.07, "RPBE": 6.16, "optB86b-vdW": 6.96}, {"member": "Ge", "r²SCAN": 6.42, "PBEsol": 6.71, "RPBE": 5.76, "optB86b-vdW": 6.59}, {"member": "Ru", "r²SCAN": 7.1, "PBEsol": 7.32, "RPBE": 6.24, "optB86b-vdW": 7.13}, {"member": "Rh", "r²SCAN": 5.83, "PBEsol": 6.12, "RPBE": 5.08, "optB86b-vdW": 5.95}, {"member": "Pd", "r²SCAN": 6.02, "PBEsol": 6.1, "RPBE": 5.2, "optB86b-vdW": 5.99}, {"member": "Ag", "r²SCAN": 8.25, "PBEsol": 8.28, "RPBE": 7.4, "optB86b-vdW": 8.15}, {"member": "Cd", "r²SCAN": 9.94, "PBEsol": 9.97, "RPBE": 9.1, "optB86b-vdW": 9.82}, {"member": "In", "r²SCAN": 10.77, "PBEsol": 10.97, "RPBE": 9.99, "optB86b-vdW": 10.8}, {"member": "Sn", "r²SCAN": 10.67, "PBEsol": 10.95, "RPBE": 9.78, "optB86b-vdW": 10.73}, {"member": "Sb", "r²SCAN": 10.04, "PBEsol": 10.35, "RPBE": 9.17, "optB86b-vdW": 10.14}, {"member": "Ir", "r²SCAN": 6.59, "PBEsol": 6.86, "RPBE": 5.75, "optB86b-vdW": 6.64}, {"member": "Pt", "r²SCAN": 5.96, "PBEsol": 6.21, "RPBE": 5.16, "optB86b-vdW": 6.03}, {"member": "Au", "r²SCAN": 7.52, "PBEsol": 7.63, "RPBE": 6.66, "optB86b-vdW": 7.48}, {"member": "Bi", "r²SCAN": 11.97, "PBEsol": 12.27, "RPBE": 11.1, "optB86b-vdW": 12.03}], "agreement": {"margin": 0.05, "PBEsol against r²SCAN": {"on_each_member's_sign": {"agree": 23, "disagree": 0}, "on_each_pair's_order": {"agree": 245, "disagree": 3, "too_close_to_tell": 5}, "mean_difference": 0.193, "mean_absolute_difference_as_percent_of_the_mean_size": 2.9, "mean_absolute_difference_in_changes_between_members_as_percent_of_their_mean_size": 7.2}, "RPBE against r²SCAN": {"on_each_member's_sign": {"agree": 23, "disagree": 0}, "on_each_pair's_order": {"agree": 248, "disagree": 0, "too_close_to_tell": 5}, "mean_difference": -0.8, "mean_absolute_difference_as_percent_of_the_mean_size": 11.1, "mean_absolute_difference_in_changes_between_members_as_percent_of_their_mean_size": 5.0}, "optB86b-vdW against r²SCAN": {"on_each_member's_sign": {"agree": 23, "disagree": 0}, "on_each_pair's_order": {"agree": 244, "disagree": 1, "too_close_to_tell": 8}, "mean_difference": 0.0326, "mean_absolute_difference_as_percent_of_the_mean_size": 1.5, "mean_absolute_difference_in_changes_between_members_as_percent_of_their_mean_size": 6.4}}}, {"quantity": "the migration barrier of the guest and a vacancy as a pair, along the easiest direction, in eV", "methods_and_checks": ["Calculated in the DFT code at 0 K, at r²SCAN's structures, which began from a learned potential's search. The other methods are single points. In compounds, activation energies were on average 51% off the measured ones, and 9 of 10 were too high. That misses our mark for the values."], "members": [{"member": "Be", "r²SCAN": 2.54, "PBEsol": 2.62, "RPBE": 2.32, "optB86b-vdW": 2.54}, {"member": "Al", "r²SCAN": 1.6, "PBEsol": 1.92, "RPBE": 1.62, "optB86b-vdW": 1.84}, {"member": "Si", "r²SCAN": 2.62, "PBEsol": 2.69, "RPBE": 2.45, "optB86b-vdW": 2.66}, {"member": "Mn", "note": "Its own record lists a doubt.", "r²SCAN": 1.89, "PBEsol": 2.12, "RPBE": 1.77, "optB86b-vdW": 2.02}, {"member": "Fe", "r²SCAN": 2.34, "PBEsol": 2.14, "RPBE": 2.0, "optB86b-vdW": 2.23}, {"member": "Co", "r²SCAN": 2.52, "PBEsol": 2.46, "RPBE": 2.23, "optB86b-vdW": 2.47}, {"member": "Ni", "r²SCAN": 2.74, "PBEsol": 2.79, "RPBE": 2.5, "optB86b-vdW": 2.78}, {"member": "Cu", "r²SCAN": 2.62, "PBEsol": 2.61, "RPBE": 2.37, "optB86b-vdW": 2.63}, {"member": "Zn", "r²SCAN": 2.66, "PBEsol": 2.74, "RPBE": 2.48, "optB86b-vdW": 2.74}, {"member": "Ga", "r²SCAN": 2.72, "PBEsol": 2.83, "RPBE": 2.51, "optB86b-vdW": 2.76}, {"member": "Ge", "r²SCAN": 2.66, "PBEsol": 2.81, "RPBE": 2.53, "optB86b-vdW": 2.8}, {"member": "Ru", "r²SCAN": 2.12, "PBEsol": 2.29, "RPBE": 1.97, "optB86b-vdW": 2.23}, {"member": "Rh", "r²SCAN": 2.58, "PBEsol": 2.73, "RPBE": 2.4, "optB86b-vdW": 2.67}, {"member": "Pd", "r²SCAN": 2.79, "PBEsol": 2.98, "RPBE": 2.59, "optB86b-vdW": 2.93}, {"member": "Ag", "r²SCAN": 2.81, "PBEsol": 2.9, "RPBE": 2.53, "optB86b-vdW": 2.88}, {"member": "Cd", "r²SCAN": 2.45, "PBEsol": 2.69, "RPBE": 2.3, "optB86b-vdW": 2.64}, {"member": "In", "r²SCAN": 2.29, "PBEsol": 2.34, "RPBE": 2.09, "optB86b-vdW": 2.32}, {"member": "Sn", "r²SCAN": 2.4, "PBEsol": 2.47, "RPBE": 2.2, "optB86b-vdW": 2.47}, {"member": "Sb", "r²SCAN": 2.81, "PBEsol": 2.78, "RPBE": 2.5, "optB86b-vdW": 2.8}, {"member": "Ir", "r²SCAN": 2.45, "PBEsol": 2.57, "RPBE": 2.3, "optB86b-vdW": 2.53}, {"member": "Pt", "r²SCAN": 2.71, "PBEsol": 2.94, "RPBE": 2.55, "optB86b-vdW": 2.88}, {"member": "Au", "r²SCAN": 2.84, "PBEsol": 2.94, "RPBE": 2.57, "optB86b-vdW": 2.91}, {"member": "Bi", "r²SCAN": 2.85, "PBEsol": 2.78, "RPBE": 2.49, "optB86b-vdW": 2.79}], "agreement": {"margin": 0.05, "all methods": {"on_each_member's_sign": {"agree": 23, "disagree": 0}, "on_each_pair's_order": {"agree": 181, "disagree": 8, "too_close_to_tell": 64}}, "PBEsol against r²SCAN": {"on_each_member's_sign": {"agree": 23, "disagree": 0}, "on_each_pair's_order": {"agree": 190, "disagree": 8, "too_close_to_tell": 55}, "mean_difference": 0.0926, "mean_absolute_difference_as_percent_of_the_mean_size": 4.9, "mean_absolute_difference_in_changes_between_members_as_percent_of_their_mean_size": 39.8}, "RPBE against r²SCAN": {"on_each_member's_sign": {"agree": 23, "disagree": 0}, "on_each_pair's_order": {"agree": 191, "disagree": 4, "too_close_to_tell": 58}, "mean_difference": -0.206, "mean_absolute_difference_as_percent_of_the_mean_size": 8.2, "mean_absolute_difference_in_changes_between_members_as_percent_of_their_mean_size": 27.8}, "optB86b-vdW against r²SCAN": {"on_each_member's_sign": {"agree": 23, "disagree": 0}, "on_each_pair's_order": {"agree": 198, "disagree": 6, "too_close_to_tell": 49}, "mean_difference": 0.0657, "mean_absolute_difference_as_percent_of_the_mean_size": 3.4, "mean_absolute_difference_in_changes_between_members_as_percent_of_their_mean_size": 28.7}}}, {"quantity": "the activation energy at a fixed concentration of vacancies, in eV", "methods_and_checks": ["Calculated in the DFT code at 0 K, at r²SCAN's structures, which began from a learned potential's search. The other methods are single points. In compounds, activation energies were on average 51% off the measured ones, and 9 of 10 were too high. That misses our mark for the values."], "members": [{"member": "Be", "r²SCAN": 2.45, "PBEsol": 1.88, "RPBE": 1.93, "optB86b-vdW": 1.99}, {"member": "Al", "r²SCAN": 1.18, "PBEsol": 0.94, "RPBE": 0.93, "optB86b-vdW": 1.03}, {"member": "Si", "r²SCAN": 2.3, "PBEsol": 1.96, "RPBE": 1.98, "optB86b-vdW": 2.04}, {"member": "Mn", "note": "Its own record lists a doubt.", "r²SCAN": 1.84, "PBEsol": 1.57, "RPBE": 1.47, "optB86b-vdW": 1.59}, {"member": "Fe", "r²SCAN": 2.3, "PBEsol": 1.64, "RPBE": 1.73, "optB86b-vdW": 1.85}, {"member": "Co", "r²SCAN": 2.42, "PBEsol": 1.91, "RPBE": 1.92, "optB86b-vdW": 2.05}, {"member": "Ni", "r²SCAN": 2.55, "PBEsol": 2.2, "RPBE": 2.13, "optB86b-vdW": 2.3}, {"member": "Cu", "r²SCAN": 2.34, "PBEsol": 1.95, "RPBE": 1.93, "optB86b-vdW": 2.08}, {"member": "Zn", "r²SCAN": 2.34, "PBEsol": 1.96, "RPBE": 1.97, "optB86b-vdW": 2.09}, {"member": "Ga", "r²SCAN": 2.39, "PBEsol": 2.06, "RPBE": 2.0, "optB86b-vdW": 2.11}, {"member": "Ge", "r²SCAN": 2.36, "PBEsol": 2.09, "RPBE": 2.07, "optB86b-vdW": 2.19}, {"member": "Ru", "r²SCAN": 1.54, "PBEsol": 1.52, "RPBE": 1.32, "optB86b-vdW": 1.54}, {"member": "Rh", "r²SCAN": 2.28, "PBEsol": 2.05, "RPBE": 1.95, "optB86b-vdW": 2.13}, {"member": "Pd", "r²SCAN": 2.62, "PBEsol": 2.34, "RPBE": 2.21, "optB86b-vdW": 2.43}, {"member": "Ag", "r²SCAN": 2.57, "PBEsol": 2.11, "RPBE": 2.06, "optB86b-vdW": 2.25}, {"member": "Cd", "r²SCAN": 2.1, "PBEsol": 1.73, "RPBE": 1.7, "optB86b-vdW": 1.85}, {"member": "In", "r²SCAN": 1.74, "PBEsol": 1.28, "RPBE": 1.35, "optB86b-vdW": 1.44}, {"member": "Sn", "r²SCAN": 1.92, "PBEsol": 1.33, "RPBE": 1.47, "optB86b-vdW": 1.52}, {"member": "Sb", "r²SCAN": 2.37, "PBEsol": 1.6, "RPBE": 1.74, "optB86b-vdW": 1.82}, {"member": "Ir", "r²SCAN": 1.96, "PBEsol": 1.91, "RPBE": 1.73, "optB86b-vdW": 1.95}, {"member": "Pt", "r²SCAN": 2.47, "PBEsol": 2.26, "RPBE": 2.12, "optB86b-vdW": 2.32}, {"member": "Au", "r²SCAN": 2.57, "PBEsol": 2.22, "RPBE": 2.12, "optB86b-vdW": 2.32}, {"member": "Bi", "r²SCAN": 2.28, "PBEsol": 1.55, "RPBE": 1.67, "optB86b-vdW": 1.75}], "agreement": {"margin": 0.05, "all methods": {"on_each_member's_sign": {"agree": 23, "disagree": 0}, "on_each_pair's_order": {"agree": 175, "disagree": 25, "too_close_to_tell": 53}}, "PBEsol against r²SCAN": {"on_each_member's_sign": {"agree": 23, "disagree": 0}, "on_each_pair's_order": {"agree": 178, "disagree": 24, "too_close_to_tell": 51}, "mean_difference": -0.384, "mean_absolute_difference_as_percent_of_the_mean_size": 17.4, "mean_absolute_difference_in_changes_between_members_as_percent_of_their_mean_size": 57.0}, "RPBE against r²SCAN": {"on_each_member's_sign": {"agree": 23, "disagree": 0}, "on_each_pair's_order": {"agree": 189, "disagree": 8, "too_close_to_tell": 56}, "mean_difference": -0.408, "mean_absolute_difference_as_percent_of_the_mean_size": 18.5, "mean_absolute_difference_in_changes_between_members_as_percent_of_their_mean_size": 33.8}, "optB86b-vdW against r²SCAN": {"on_each_member's_sign": {"agree": 23, "disagree": 0}, "on_each_pair's_order": {"agree": 190, "disagree": 17, "too_close_to_tell": 46}, "mean_difference": -0.272, "mean_absolute_difference_as_percent_of_the_mean_size": 12.3, "mean_absolute_difference_in_changes_between_members_as_percent_of_their_mean_size": 41.9}}}, {"quantity": "the binding energy of the lowest pair of the guest and a vacancy, positive where they attract, in eV", "methods_and_checks": ["Calculated in the DFT code at 0 K, at r²SCAN's structures, which began from a learned potential's search. The other methods are single points. In compounds, activation energies were on average 51% off the measured ones, and 9 of 10 were too high. That misses our mark for the values."], "members": [{"member": "Be", "r²SCAN": 0.09, "PBEsol": 0.74, "RPBE": 0.39, "optB86b-vdW": 0.55}, {"member": "Al", "r²SCAN": 0.43, "PBEsol": 0.98, "RPBE": 0.69, "optB86b-vdW": 0.81}, {"member": "Si", "r²SCAN": 0.32, "PBEsol": 0.73, "RPBE": 0.47, "optB86b-vdW": 0.61}, {"member": "Mn", "note": "Its own record lists a doubt.", "r²SCAN": 0.05, "PBEsol": 0.55, "RPBE": 0.29, "optB86b-vdW": 0.42}, {"member": "Fe", "r²SCAN": 0.05, "PBEsol": 0.5, "RPBE": 0.27, "optB86b-vdW": 0.38}, {"member": "Co", "r²SCAN": 0.1, "PBEsol": 0.54, "RPBE": 0.31, "optB86b-vdW": 0.42}, {"member": "Ni", "r²SCAN": 0.19, "PBEsol": 0.59, "RPBE": 0.37, "optB86b-vdW": 0.48}, {"member": "Cu", "r²SCAN": 0.28, "PBEsol": 0.66, "RPBE": 0.44, "optB86b-vdW": 0.55}, {"member": "Zn", "r²SCAN": 0.32, "PBEsol": 0.79, "RPBE": 0.51, "optB86b-vdW": 0.66}, {"member": "Ga", "r²SCAN": 0.33, "PBEsol": 0.77, "RPBE": 0.51, "optB86b-vdW": 0.65}, {"member": "Ge", "r²SCAN": 0.29, "PBEsol": 0.72, "RPBE": 0.46, "optB86b-vdW": 0.61}, {"member": "Ru", "r²SCAN": 0.58, "PBEsol": 0.77, "RPBE": 0.65, "optB86b-vdW": 0.69}, {"member": "Rh", "r²SCAN": 0.3, "PBEsol": 0.68, "RPBE": 0.45, "optB86b-vdW": 0.54}, {"member": "Pd", "r²SCAN": 0.17, "PBEsol": 0.64, "RPBE": 0.38, "optB86b-vdW": 0.51}, {"member": "Ag", "r²SCAN": 0.24, "PBEsol": 0.78, "RPBE": 0.48, "optB86b-vdW": 0.63}, {"member": "Cd", "r²SCAN": 0.36, "PBEsol": 0.96, "RPBE": 0.61, "optB86b-vdW": 0.8}, {"member": "In", "r²SCAN": 0.55, "PBEsol": 1.06, "RPBE": 0.74, "optB86b-vdW": 0.88}, {"member": "Sn", "r²SCAN": 0.48, "PBEsol": 1.15, "RPBE": 0.73, "optB86b-vdW": 0.96}, {"member": "Sb", "r²SCAN": 0.44, "PBEsol": 1.18, "RPBE": 0.76, "optB86b-vdW": 0.98}, {"member": "Ir", "r²SCAN": 0.49, "PBEsol": 0.66, "RPBE": 0.57, "optB86b-vdW": 0.59}, {"member": "Pt", "r²SCAN": 0.25, "PBEsol": 0.69, "RPBE": 0.43, "optB86b-vdW": 0.56}, {"member": "Au", "r²SCAN": 0.27, "PBEsol": 0.72, "RPBE": 0.45, "optB86b-vdW": 0.59}, {"member": "Bi", "r²SCAN": 0.57, "PBEsol": 1.23, "RPBE": 0.82, "optB86b-vdW": 1.04}], "agreement": {"margin": 0.05, "all methods": {"on_each_member's_sign": {"agree": 21, "disagree": 0, "too_close_to_tell": 2}, "on_each_pair's_order": {"agree": 155, "disagree": 20, "too_close_to_tell": 78}}, "PBEsol against r²SCAN": {"on_each_member's_sign": {"agree": 21, "disagree": 0, "too_close_to_tell": 2}, "on_each_pair's_order": {"agree": 156, "disagree": 20, "too_close_to_tell": 77}, "mean_difference": 0.476, "mean_absolute_difference_as_percent_of_the_mean_size": 153.0, "mean_absolute_difference_in_changes_between_members_as_percent_of_their_mean_size": 80.7}, "RPBE against r²SCAN": {"on_each_member's_sign": {"agree": 21, "disagree": 0, "too_close_to_tell": 2}, "on_each_pair's_order": {"agree": 187, "disagree": 3, "too_close_to_tell": 63}, "mean_difference": 0.201, "mean_absolute_difference_as_percent_of_the_mean_size": 64.8, "mean_absolute_difference_in_changes_between_members_as_percent_of_their_mean_size": 36.3}, "optB86b-vdW against r²SCAN": {"on_each_member's_sign": {"agree": 21, "disagree": 0, "too_close_to_tell": 2}, "on_each_pair's_order": {"agree": 171, "disagree": 12, "too_close_to_tell": 70}, "mean_difference": 0.337, "mean_absolute_difference_as_percent_of_the_mean_size": 108.5, "mean_absolute_difference_in_changes_between_members_as_percent_of_their_mean_size": 61.1}}}]}